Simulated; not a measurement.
{"film": "amorphous In–Ga–Zn oxide (In:Ga:Zn = 1:2:1)", "defect": "one added H", "method": "Plane-wave PAW DFT in VASP 6.6.1, with the potentials In_d, Ga_d_GW, Zn, O and H, at 450 eV, in a periodic amorphous cell of about 72 metal atoms, made self-consistent at the one k-point (¼, ¼, ¼). Each run begins with a rough one in PBEsol, which in a charged cell gives a BRMIX warning, as it starts from neutral atoms. Every run is a single point at a structure that r²SCAN relaxed in our DFT code, in a cell that a learned potential had quenched. A defect's structure is a minimum from a search about one site. It needn't be the lowest there, nor its charge the stable one. The cell has one defect for about 100 O, and a uniform background cancels any charge. Its O are matched to the perfect film's by the least movement, which also names any vacant site, and a distance from the defect is from the nearest of that site and its H. r²SCAN and LAK are meta-GGAs, and HSE06 is a screened hybrid. A quadrupole coupling, as NMR sees it, is C_Q = eQV_zz/h, where V_zz is the largest principal value in size of the electric field gradient at the nucleus, with the atoms at rest and no spin. η is that tensor's asymmetry, from 0 to 1, and near 1 the sign of C_Q means little. Q is 2.85783 for ²H, −25.58 for ¹⁷O, 772 for ¹¹⁵In, 107 for ⁷¹Ga and 122 for ⁶⁷Zn, in mb (Pyykkö, Mol. Phys. 116, 1328, 2018), the last good to 8%. The cores are frozen, so their polarisation is left out. The atoms described are any H, any hydroxyl's O, the nearest metal to any H on metal and, where electrons are trapped, the nearby metal or pair of metals whose spheres gain most s electrons in r²SCAN. Beside an H, those must also match the metals that hold the electrons in our DFT code. If that leaves no O or no metal, the most changed one is added, which is that within 4 Å whose 1s level the defect moves most, up or down. In, Ga and Zn count as bonded to O within 2.65, 2.35 and 2.5 Å, and to H within 2.45, 2.2 and 2.25, and H to O within 1.3.", "film's_making": "The film is modelled by 8 cubic, periodic and stoichiometric cells of 171 atoms, with no surface and no hydrogen of their own. A learned potential cooled each from a melt, at 10 K/ps from 1,900 to 700 K, at no pressure. r²SCAN relaxed the cells to zero pressure, though a cube keeps a shear stress of about 1 GPa, and aged them: it put a vacancy (neutral, and +2) or a proton at each O, or a hydride beside each metal atom, relaxed, undid that and relaxed again, and kept any form that was over 0.04 eV lower with no O–O or metal–metal bond. A wider search can still find lower ones. A sputtered or ALD film isn't made so, and its structure may differ.", "known_errors": "Against PySCF's r²SCAN with all electrons in 11 small molecules, the gradients at In, Ga and Zn were on average 10 to 12% too small with the usual potentials, and 2 to 4% with semicore ones, which free the next s and p shells. With either they were about 4% too small at O, and 3% too large at H. In four cells of amorphous InGaZnO₄, semicore potentials raised In's by 10%, Ga's by 9% and Zn's by 4%. No value here is corrected for that. In five defects' cells with the usual potentials, a cutoff of 600 eV or four k-points moved an element's in r²SCAN by under 1% on average. No larger cell was tried, and no second code has repeated a film.", "lab_check": "Against seven measured couplings of Zn, Ga and O in crystalline oxides and hydroxides, r²SCAN's median miss was 20%, which misses our bar of 15%, LAK's 20% and HSE06's 18%. r²SCAN's were 20 to 26% too small at three Ga, 43% at the one Zn, and up to 17% too large at three O. With semicore potentials, which we tried afterwards, its median miss was 18%. We found none at In or H, or in a film.", "series": "Quadrupole couplings: added H atoms in amorphous In–Ga–Zn oxide (In:Ga:Zn = 1:2:1)", "cell": {"name": "cell 6, site 161", "atoms_with_no_defect": "In18 Ga36 Zn18 O99", "side_Å": 13.02, "film's_density_g/cm³": 5.66}, "charge": "−1", "hydrogen_is": "a hydroxyl", "atoms_within_4_Å_of_the_defect_or_described_below,_by_their_numbers_in_this_cell,_xyz_in_Å": "H 171: 0.00 0.00 0.00; O 102: -0.73 0.38 0.51; O 162: 0.24 -0.23 -1.96; Zn 62: -1.94 1.29 -0.90; Ga 49: -1.07 -1.46 -1.75; Ga 23: -1.53 -0.42 2.11; O 87: -0.73 -2.63 -0.39; Zn 59: 0.55 1.82 2.15; O 161: 1.05 2.72 0.47; Ga 20: 1.81 0.52 -2.41; O 144: -0.19 -1.70 2.55; O 99: -2.60 -0.44 -1.63; O 142: 1.75 0.37 2.68; O 72: 3.01 0.66 -1.01; Zn 57: 0.41 -3.01 1.23; O 85: -1.22 1.28 2.83; O 131: -3.24 -0.49 1.26; O 74: -2.15 2.98 0.24; O 149: 2.24 -2.83 0.72; Ga 32: -0.44 3.70 0.13; Ga 36: 1.11 -1.04 3.62; O 94: 1.31 2.21 -3.05; In 1: -1.01 1.77 -3.43", "about_this_form": ["In r²SCAN this form's highest filled level lies over the conduction edge or within 0.3 eV of it, so in a larger cell the band may take its electrons.", "Its H is bonded as at charge +1, and metals nearby trap the two further electrons. Except in Ga-rich films with no In, such forms nearly always lie over their site's form at +1 in HSE06, even with the Fermi level at the conduction edge.", "The film doesn't go back once this defect is undone, so its changes include a lasting rearrangement."], "nuclei": [{"nucleus": "²H of atom 171", "is": "a hydroxyl's H", "neighbours_(and_how_many_O_each_metal_has)": "nearest O at 0.969 and 1.99 Å; its O has Ga at 1.96 Å (5 O), Zn at 2.06 Å (3 O)", "C_Q_MHz": {"r²SCAN": 0.282, "LAK": 0.282, "HSE06": 0.283}, "η": {"r²SCAN": 0.02, "LAK": 0.02, "HSE06": 0.02}}, {"nucleus": "¹⁷O of atom 102", "is": "a hydroxyl's O", "neighbours_(and_how_many_O_each_metal_has)": "Ga at 1.96 Å (5 O), Zn at 2.06 Å (3 O); H at 0.969 Å", "from_the_defect_Å": 0.97, "in_the_perfect_film": "Ga at 1.92 Å (5 O), Zn at 1.93 Å (4 O), Zn at 2.14 Å (5 O), In at 2.15 Å (6 O)", "moved_from_there_Å": 3.35, "in_the_perfect_film_in_r²SCAN": {"C_Q_MHz": 2.86, "η": 0.94}, "C_Q_MHz": {"r²SCAN": -6.13, "LAK": -6.35, "HSE06": -6.17}, "η": {"r²SCAN": 0.93, "LAK": 0.86, "HSE06": 0.93}}, {"nucleus": "¹¹⁵In of atom 1", "is": "a metal with a share of the trapped electrons", "neighbours": "O at 2.20, 2.31, 2.38 and 2.39 Å; nearest metal Zn at 2.74 Å", "from_the_defect_Å": 3.99, "in_the_perfect_film": "O at 2.15, 2.15, 2.19, 2.23, 2.27 and 2.30 Å; nearest metal Ga at 3.01 Å", "moved_from_there_Å": 0.39, "s_electrons_gained_in_r²SCAN": 0.22, "in_the_perfect_film_in_r²SCAN": {"C_Q_MHz": 199, "η": 0.34}, "C_Q_MHz": {"r²SCAN": 200, "LAK": -206, "HSE06": -217}, "η": {"r²SCAN": 0.98, "LAK": 0.97, "HSE06": 0.97}}], "other_atoms_within_4_Å": {"columns": "the atom (and its neighbours), its distance from the defect in Å, C_Q in MHz in the perfect film in r²SCAN, the same here in r²SCAN, LAK and HSE06, and η here in r²SCAN", "rows": ["O 162 (Ga2, was InGa2) 1.99 5.34 -5.91 -5.53 -6.25 0.17", "Zn 62 (3 O, was 4 O) 2.49 41.3 23.9 24.2 24.2 0.68", "Ga 49 (4 O) 2.52 14.1 8.7 8.9 9.4 0.47", "Ga 23 (5 O, was 4 O) 2.64 16.3 8.0 8.0 8.2 0.33", "O 87 (Ga2Zn) 2.76 5.29 5.28 4.90 5.49 0.52", "Zn 59 (4 O) 2.87 13.2 -9.7 -9.9 -10.1 0.66", "O 161 (InGaZn) 2.95 5.32 -5.45 -5.19 -5.68 0.78", "Ga 20 (4 O) 3.06 10.5 -8.0 -8.1 -8.4 0.49", "O 144 (Ga2Zn) 3.07 5.94 6.56 6.19 6.69 0.35", "O 99 (InGaZn) 3.10 4.84 4.91 4.52 5.03 0.47", "O 142 (Ga2Zn) 3.23 4.85 5.02 4.59 5.25 0.22", "O 72 (InGaZn) 3.24 6.19 6.13 5.65 6.38 0.28", "Zn 57 (4 O) 3.27 -15.7 17.1 17.5 17.6 0.59", "O 85 (Ga2Zn) 3.34 5.08 4.89 4.55 5.06 0.41", "O 131 (In3Ga) 3.51 3.05 3.34 3.22 3.42 0.20", "O 74 (InGaZn, was In2GaZn) 3.68 4.37 5.92 5.56 6.17 0.64", "O 149 (InGaZn) 3.68 4.71 5.11 4.70 5.31 0.39", "Ga 32 (4 O, was 5 O) 3.73 17.0 -17.1 -17.2 -17.9 0.79", "Ga 36 (4 O) 3.93 15.7 18.5 18.4 19.2 0.85", "O 94 (InGa2) 3.99 -3.80 -4.71 -4.42 -5.00 0.65"]}, "run_times": ["r²SCAN ground state, with core levels and field gradients, in VASP, 2 runs (171 to 172 atoms): 1,009 to 1,251 s each on 16 vCPUs (AMD EPYC, Intel Xeon).", "LAK ground state, with core levels and field gradients, in VASP (172 atoms): 816 s on 16 vCPUs (AMD EPYC).", "HSE06 ground state, with core levels and field gradients, in VASP (172 atoms): 4,436 s on 16 vCPUs (AMD EPYC)."]}